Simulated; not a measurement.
{"formula": "K9Fe2S7", "space_group": "P2_13", "property": "effective masses", "method": {"name": "r²SCAN+rVV10 without spin–orbit coupling or phonons, as the bare bands' conductivity masses, averaged over each edge's carriers at 300 K", "program": "The DFT code and BoltzTraP2 26.3.1"}, "notes": ["The distance to the next band is the least at one k-point, among the states within 0.1 eV of the edge.", "The masses are averaged over magnetic domains.", "The moments are held in their order, which a real crystal may have lost at 300 K. Another order, even of nearly the same energy, can halve or double a heavy mass.", "Values are capped at 50 mₑ. A heavier mass is only rough, and the interpolation's noise can make it far too light.", "The remaining notes are on the crystal's structure and ground state.", "Without a U, the gap in r²SCAN+rVV10 of a compound with moments on an open d shell can be several times too narrow.", "r²SCAN+rVV10 can choose the wrong magnetic order, or give one to a crystal that really has none."], "caution": "Some of these results are doubtful; see the notes after them.", "structure": {"cell": {"a": 12.547}, "sites": [["K", "4a", 0.0099, 0.0099, 0.0099], ["K", "4a", 0.1917, 0.1917, 0.1917], ["K", "4a", 0.8331, 0.8331, 0.8331], ["K", "12b", 0.0437, 0.7925, 0.5724], ["K", "12b", 0.0508, 0.7491, 0.0825], ["Fe", "4a", 0.3502, 0.3502, 0.3502], ["Fe", "4a", 0.6785, 0.6785, 0.6785], ["S", "4a", 0.4581, 0.4581, 0.4581], ["S", "12b", 0.0599, 0.6893, 0.3253], ["S", "12b", 0.0827, 0.819, 0.8366]], "relaxed_in": "r²SCAN+rVV10", "starting_structure": "a calculated one from the Materials Project"}, "values": {"electron_mass_mₑ": "over 50", "electron_density_of_states_mass_mₑ": 16, "effective_density_of_conduction_states_at_300_K_per_cm3": 1.6e+21, "conduction_bottom_at": "Γ", "distance_to_the_next_conduction_band_of_its_spin_eV": 0.0, "hole_mass_mₑ": "over 50", "hole_density_of_states_mass_mₑ": 17, "effective_density_of_valence_states_at_300_K_per_cm3": 1.8e+21, "valence_top_at": "M", "distance_to_the_next_valence_band_of_its_spin_eV": 0.0}, "ground_state": {"method": "r²SCAN+rVV10", "program": "dft", "energy_above_hull_meV_per_atom": 0, "magnetic_order": "antiferromagnetic"}, "notes_on_the_results": {"notes": ["The conduction band comes within 0.02 eV of its bottom at X too.", "Electrons, whose edge lies at Γ: 140 mₑ in all directions. Their band comes within 0.02 eV of that edge at X, where the gap counts as direct. Their density-of-states mass, with all bands and valleys, is 16.0 mₑ. At the edge's own wavevector, the next band of its spin lies 0.03 eV higher. Among the states within 0.1 eV of the edge, that vertical distance falls to zero.", "The valence band comes within 0.02 eV of its top at X too.", "Holes, whose edge lies at M: 1300 mₑ in all directions. Their band comes within 0.02 eV of that edge at X, where the gap counts as direct. Their density-of-states mass, with all bands and valleys, is 17.5 mₑ. Two bands of one spin meet at the edge, to within 5 meV.", "HSE06 puts the conduction bottom at M, so the electrons' masses may differ from these.", "The gap of these bands, 1.38 eV, is well under HSE06's, 2.92, but HSE06 can overstate the gaps of such compounds, so either may be the nearer.", "A check of the slopes at some points suggests that the interpolation makes the electrons about 10% too light."], "on_the_method": {"known_error": "We have no test on magnets or on bands as narrow as its electrons' and holes', whose masses depend strongly on the functional, and whose real carriers often hop as small polarons."}}, "run_times": {"this_property": ["r²SCAN+rVV10 single point with band energies, 7 runs (72 atoms, 3×3×3 k-mesh, spin-polarised): from 91 s (bands at 2 k-points) to 30 min (bands at 160 k-points) on 16 vCPUs, summing to 1.8 h.", "BoltzTraP2, band interpolation and Boltzmann transport (72 atoms, 32 bands, 16 irreducible k-points): 3 s on 4 vCPUs (Intel Xeon).", "Together these used 29 vCPU-hours."]}}